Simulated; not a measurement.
{"formula": "Ni4AlGe", "space_group": "Pmc2_1", "property": "orbital make-up of the electronic states", "method": {"name": "r²SCAN, with Löwdin's projections of the states", "program": "our DFT code", "known_error": "In our tests on 61 crystals, our DFT code and VASP agreed within 0.05 eV on a centre and 1 point on a share nine times in ten, but another choice of orbitals often changes a share by 10 to 60% of itself, and typically moves a centre by 0.1 eV, or by 0.3 for an early metal's d and 0.7 for a metal's p."}, "notes": ["Our DFT code projects the states on free atoms' orbitals, made orthogonal by Löwdin's method, and our own script averages over energy, so counts and shares are approximate.", "A shell's centre is the mean energy of the middle 80% of its filled states, over all its element's atoms, and its marks are the means around their 10% and 90% points. Its count includes its share of the bonds, so a formally empty shell has one too.", "Energies are from the Fermi level, and states are counted down to −12 eV, or −17 for Al 3p, Ge 4s and Ge 4p. A shell may have gaps between its marks, so its centre is a mean and needn't be a level. Weight in a distant band can pull a mark far out, and the centre too.", "Densities of states are of both spins, and are converged to about 5%, except beside narrow peaks and in dips. Those at the Fermi level are averaged over about 0.1 eV, so beside a steep edge they take in its tail.", "The rest of the states lies in shells that aren't named, such as most elements' outer s, or in no orbital, as between the atoms. Most metals' empty p shells aren't projected on, so their neighbours' counts and shares take in part of that weight."], "structure": {"cell": {"a": 3.76, "b": 7.288, "c": 4.96}, "sites": [["Ni", "2a", 0, 0.0312, 0], ["Ni", "2a", 0, 0.3131, 0.3928], ["Ni", "2b", 0.5, 0.1784, 0.7144], ["Ni", "2b", 0.5, 0.4797, 0.1256], ["Al", "2a", 0, 0.3589, 0.8706], ["Ge", "2b", 0.5, 0.1513, 0.2361]], "relaxed_in": "r²SCAN", "starting_structure": "a calculated one from the Materials Project"}, "values": {"filled_shells": {"Ni 3d": {"electrons_per_atom": 8.9, "centre_eV": -2.06, "lower_mark_eV": -3.9, "upper_mark_eV": -0.8}, "Al 3p": {"electrons_per_atom": 2.4, "centre_eV": -4.27, "lower_mark_eV": -8.4, "upper_mark_eV": -1.5}, "Ge 4s": {"electrons_per_atom": 1.4, "centre_eV": -9.96, "lower_mark_eV": -11.9, "upper_mark_eV": -4.8}, "Ge 4p": {"electrons_per_atom": 3.1, "centre_eV": -4.82, "lower_mark_eV": -7.6, "upper_mark_eV": -1.9}}, "states_at_the_fermi_level_per_eV_per_atom": 0.35, "mean_states_per_eV_per_atom_in_ranges_from_the_fermi_level": {"−1.5 to 0 eV": 1.51, "−0.3 to 0 eV": 0.65, "0 to 0.3 eV": 0.27, "0 to 1.5 eV": 0.35}, "shares_at_the_fermi_level_percent": {"Ni 3d": 75, "Ge 4p": 9, "Al 3p": 8, "Ge 4s": 1, "the rest": 7}, "states_at_the_fermi_level_per_eV_per_atom_of_its_element": {"Ni 3d": 0.39, "Al 3p": 0.17, "Ge 4s": 0.025, "Ge 4p": 0.19}}, "ground_state": {"method": "r²SCAN", "program": "our DFT code", "energy_above_hull_meV_per_atom": 0, "magnetic_order": "none"}, "notes_on_the_results": {"notes": ["Within 1.5 eV of the Fermi level the density of states, per eV and atom and averaged over about 0.1 eV, is highest (2.94) at −1.35 eV. It stays above half of that from −2.93 to −0.88 eV, which reaches beyond those 1.5 eV. Within 1.5 eV of the Fermi level it is lowest (0.26) at +1.20 eV."]}, "run_times": {"this_property": ["Our DFT code, r²SCAN single point with density of states (12 atoms, 350 k-points, 2,106-point k-mesh for the density of states): 78 s on 16 vCPUs (AMD EPYC)."]}}